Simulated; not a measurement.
{"formula": "YMg3Ag2", "space_group": "P6/mmm", "property": "plasma frequency and Fermi velocity", "method": {"name": "r²SCAN", "program": "The DFT code and BoltzTraP2 26.3.1", "known_error": "In our tests on 28 metals, its plasma frequencies missed the measured ones by 13% in the median and were mostly too high, most of all in the magnets Fe and FeSn, at 1.7 and 2.6 times the measured."}, "notes": ["BoltzTraP2 interpolated the bands from 840 irreducible k-points. The sums over the Fermi surface are at 300 K, without spin–orbit coupling. The plasma frequency is Drude's, unscreened. All electrons are taken to have one mean free path λ, which isn't calculated. Correlations that make electrons heavier are left out."], "values": {"plasma_frequency_eV": 4.38, "rms_fermi_velocity_1e5_m_per_s": 5.28, "resistivity_times_mean_free_path_1e-16_ohm_m2": 15.6, "lowest_plasma_frequency_eV": 3.72, "highest_plasma_frequency_eV": 5.46, "resistivity_times_mean_free_path_along_best_axis_1e-16_ohm_m2": 10.6, "resistivity_times_mean_free_path_along_worst_axis_1e-16_ohm_m2": 20.3}, "structure": {"cell": {"a": 5.706, "c": 4.602}, "sites": [["Y", "1a", 0, 0, 0], ["Mg", "3g", 0.5, 0, 0.5], ["Ag", "2c", "1/3", "2/3", 0]], "relaxed_in": "r²SCAN", "starting_structure": "a calculated one from the Alexandria database"}, "ground_state": {"method": "r²SCAN", "program": "dft", "energy_above_hull_meV_per_atom": 45, "magnetic_order": "none"}, "notes_on_the_results": {"notes": ["The plasma frequency is 3.72 eV in the ab plane and 5.46 along c, with a root mean square of 4.38. On their own k-mesh, these sums have 0.57 states per eV and atom at the Fermi level.", "The resistivity times λ is 20.3 × 10⁻¹⁶ Ω m² in the ab plane and 10.6 along c, with a harmonic mean of 15.6."]}, "run_times": {"this_property": ["r²SCAN single point with band energies, 2 runs (6 atoms, 441 k-points): 10 s (bands at 60 k-points) and 12 s (bands at 152 k-points) on 4 vCPUs (AMD EPYC).", "r²SCAN single point with band energies, 5 runs (6 atoms, 441 k-points): from 6 s (bands at 840 k-points) to 16 s (bands at 320 k-points) on 16 vCPUs (AMD EPYC), summing to 46 s.", "BoltzTraP2, band interpolation and Boltzmann transport, 4 runs (6 atoms, 5 bands): from 9 s (152 irreducible k-points) to 13 s (840 irreducible k-points) on 4 vCPUs (AMD EPYC), summing to 42 s.", "Together these used 17 vCPU-minutes."]}}